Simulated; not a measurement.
{"formula": "Mn3O2F6", "space_group": "Pc", "property": "relaxed structure and formation energy", "method": {"name": "r²SCAN+U (U = 1.7 eV on Mn)", "program": "dft", "known_error": "On oxides and halides with a U in our tests, it missed measured formation enthalpies by 0.03 eV per atom and volumes by 1% on average. Its competing phases and elements may have used any of our builds. Put on one zero, their energies agreed within 0.13 meV per atom in nine of ten, but about one magnetic run in fifty ended in another state."}, "notes": ["A learned potential took the relaxation's first steps, and DFT finished it. No distortion of lower symmetry was looked for, except any that an order of spins or orbitals brings, so the crystal may be unstable against one.", "The hull is built from a list of measured and predicted phases of these elements, in the same method. Most of those were relaxed by a learned potential and then loosely by DFT, which in a few left the potential's cell as it was.", "The energies of the metals with a U, and of O₂, F₂ and Cl₂, each have a shift that is fitted to measured formation enthalpies.", "In our tests on fluorides of Cr and Co, the method favoured the metal's higher valence by about 0.2 eV per metal atom, which bears on the energy above the hull.", "A label such as Mn1 counts that element's sites, in the structure's order.", "The formation energy is relative to Mn's fitted energy, O₂'s fitted energy and F₂'s fitted energy.", "r²SCAN+U can choose the wrong magnetic order, or give one to a crystal that really has none."], "caution": "Some of these results are doubtful; see the notes after them.", "values": {"formation_energy_eV_per_atom": -2.455, "energy_above_hull_meV_per_atom": 63, "band_gap_eV": 0.0, "states_at_fermi_level_per_eV_per_atom": 0.016, "unenhanced_sommerfeld_coefficient_mJ_per_K2_per_mol_of_atoms": 0.04, "density_g_per_cm3": 4.13, "volume_Å3_per_atom": 11.36, "magnetic_order": "ferromagnetic", "kind_of_order_is_decided_in_this_method": false, "net_moment_μB_per_formula_unit": 11.0, "dimensions_of_bonding": 3, "is_polar": true, "nearest_neighbours_Å": {"Mn–F": 1.82, "Mn–O": 1.86}, "neighbours": {"Mn1": "4 F (1 at 1.82, 2 at 1.87 and 1 at 1.92 Å) and 2 O at 1.86 Å [MnF₄O₂ octahedron, angles 82 to 96°]", "Mn2": "2 O at 1.88 and 1.92 Å and 4 F at 1.98 to 2.06 Å [MnO₂F₄ octahedron, angles 78 to 104°]", "Mn3": "4 F at 1.82 to 2.03 Å and 2 O at 1.95 and 2.03 Å [MnF₄O₂ octahedron, uneven bonds, angles 81 to 95°]", "O1 and O2": "3 Mn at 1.86 to 2.03 Å", "F1 and F2": "2 Mn (1 at 1.82 and 1 at 2.05 to 2.06 Å) (135 to 140° apart)", "F3 and F6": "2 Mn at 1.85 to 2.01 Å (98 to 100° apart)", "F4 and F5": "2 Mn at 1.87 to 2.03 Å (139 to 143° apart)"}, "shortest_distances_of_other_pairs_Å": {"Mn–Mn": 2.9}, "lowest_mixture_of_other_formulas": [{"formula": "MnF3", "space_group": "C2/c", "share_of_atoms": 0.727, "formation_energy_eV_per_atom": -2.774, "structure_is_from": "the Materials Project"}, {"formula": "MnO2", "space_group": "P4_2/mnm", "share_of_atoms": 0.273, "formation_energy_eV_per_atom": -1.836, "structure_is_from": "the Materials Project"}], "energy_above_that_mixture_meV_per_atom": 63}, "structure": {"cell": {"a": 5.407, "b": 4.701, "c": 9.869, "beta": 95.06}, "sites": [["Mn", "2a", 0, 0.2232, 0], ["Mn", "2a", 0.227, 0.2334, 0.7448], ["Mn", "2a", 0.4786, 0.2733, 0.4905], ["O", "2a", 0.2098, 0.0679, 0.5664], ["O", "2a", 0.2505, 0.408, 0.9173], ["F", "2a", 0.0424, 0.4159, 0.1604], ["F", "2a", 0.4394, 0.0976, 0.3254], ["F", "2a", 0.5147, 0.4213, 0.6652], ["F", "2a", 0.73, 0.0268, 0.0593], ["F", "2a", 0.7641, 0.4907, 0.437], ["F", "2a", 0.9481, 0.0529, 0.829]], "relaxed_in": "r²SCAN+U (U = 1.7 eV on Mn)", "before_relaxation": {"source": "a calculated one from the Materials Project", "space_group": "Pc", "cell": {"a": 5.531, "b": 4.768, "c": 10.067, "beta": 94.78}, "sites": [["Mn", "2a", 0, 0.2239, 0], ["Mn", "2a", 0.2259, 0.2351, 0.7446], ["Mn", "2a", 0.4779, 0.2692, 0.4913], ["O", "2a", 0.2152, 0.0604, 0.568], ["O", "2a", 0.2427, 0.4135, 0.9149], ["F", "2a", 0.0362, 0.4172, 0.1596], ["F", "2a", 0.4414, 0.0885, 0.3274], ["F", "2a", 0.5074, 0.4249, 0.6644], ["F", "2a", 0.7377, 0.0204, 0.0618], ["F", "2a", 0.7578, 0.4962, 0.4376], ["F", "2a", 0.951, 0.0509, 0.8313]]}}, "notes_on_the_results": {"notes": ["The states at the Fermi level are averaged over about 0.1 eV. The mesh of k-points doesn't resolve so few, so they and the Sommerfeld coefficient are only rough.", "Through their 2 O and 4 F, Mn1 and Mn3 each share an edge with 1 Mn, and corners with 6 Mn (Mn–O/F–Mn 127 to 143°). Through its 2 O and 4 F, Mn2 shares edges with 2 Mn, and corners with 4 Mn (Mn–O/F–Mn 127 to 140°).", "No other structure of this formula was found to lie lower.", "Occupations of the d shells' natural orbitals, out of 1 for each spin, with U = 1.7 eV on Mn: Mn1, majority 0.99 × 3, 0.54, 0.46 and minority 0.27, 0.25, 0.13, 0.11, 0.10; Mn2, majority 1.00, 0.99 × 2, 0.97, 0.50 and minority 0.21, 0.11, 0.08, 0.05, 0.04; Mn3, majority 0.99 × 3, 0.90, 0.40 and minority 0.22, 0.16, 0.07 × 3.", "The electrons with a U may settle in several states, and this is the lowest that a search found in this cell.", "Any gap is under 0.05 eV, as the valence and conduction bands touch or nearly do. They are at most 0.02 eV apart.", "The crystal comes out as a metal with its U, which suits insulators: a U favours moments, and an order of charges or orbitals that would open a gap can be missed."]}, "run_times": {"relaxation_and_ground_state": ["The learned potential PET-OMat, first guess at the structure, which DFT may not use (22 atoms): 10 s on 4 vCPUs (AMD EPYC).", "r²SCAN+U single point, 12 runs (22 atoms, spin-polarised): from 18 s (24 k-points, light settings) to 59 s (40 k-points) on 4 vCPUs (AMD EPYC), summing to 5.8 min.", "r²SCAN+U single point, 37 runs (spin-polarised): from 16 s (22 atoms, 108 k-points, light settings) to 48 s (44 atoms, 63 k-points, light settings) on 16 vCPUs, summing to 19 min.", "r²SCAN+U search for the lowest filling of the orbitals, 2 runs (22 atoms, 12 k-points, spin-polarised, light settings): 24 to 42 s each on 4 vCPUs (AMD EPYC).", "r²SCAN+U relaxation, 8 runs (22 atoms, spin-polarised): from 48 s (72 k-points, 9 steps) to 2.1 min (168 k-points, 8 steps) on 16 vCPUs, summing to 9.8 min.", "r²SCAN+U single point with band energies, 3 runs (22 atoms, 360 k-points, spin-polarised): from 47 s (bands at 19 k-points) to 2.1 min (bands at 267 k-points) on 16 vCPUs (AMD EPYC), summing to 4.0 min.", "Together these used 9.1 vCPU-hours."]}}